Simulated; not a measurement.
{"formula": "Y2PdZn7", "space_group": "P-4m2", "property": "orbital make-up of the electronic states", "method": {"name": "r²SCAN, with Löwdin's projections of the states", "program": "our DFT code", "known_error": "In our tests on 61 crystals, our DFT code and VASP agreed within 0.05 eV on a centre and 1 point on a share nine times in ten, but another choice of orbitals often changes a share by 10 to 60% of itself, and typically moves a centre by 0.1 eV, or by 0.3 for an early metal's d and 0.7 for a metal's p."}, "notes": ["Our DFT code projects the states on free atoms' orbitals, made orthogonal by Löwdin's method, and our own script averages over energy, so counts and shares are approximate.", "A shell's centre is the mean energy of the middle 80% of its filled states, over all its element's atoms, and its marks are the means around their 10% and 90% points. Its count includes its share of the bonds, so a formally empty shell has one too.", "In our tests against measurement (in arXiv:1505.05245 and arXiv:2007.11150), r²SCAN put the d states of Zn and Cd 1.6 to 3.2 eV too high.", "Energies are from the Fermi level, and states are counted down to −12 eV, or −17 for Y 4d and Zn 3d. A shell may have gaps between its marks, so its centre is a mean and needn't be a level. Weight in a distant band can pull a mark far out, and the centre too.", "Densities of states are of both spins, and are converged to about 5%, except beside narrow peaks and in dips. Those at the Fermi level are averaged over about 0.1 eV, so beside a steep edge they take in its tail.", "The d shell of Y is wide enough to take in part of the neighbours' states, so its weight in the filled states and at the Fermi level can be too high."], "caution": "Some of these results are doubtful; see the notes after them.", "structure": {"cell": {"a": 4.065, "c": 10.713}, "sites": [["Y", "2g", 0, 0.5, 0.2536], ["Pd", "1a", 0, 0, 0], ["Zn", "1b", 0.5, 0.5, 0], ["Zn", "1c", 0.5, 0.5, 0.5], ["Zn", "1d", 0, 0, 0.5], ["Zn", "2g", 0, 0.5, 0.6351], ["Zn", "2g", 0, 0.5, 0.8607]], "relaxed_in": "r²SCAN", "starting_structure": "a calculated one from the Alexandria database"}, "values": {"filled_shells": {"Y 4d": {"electrons_per_atom": 2.6, "centre_eV": -2.0, "lower_mark_eV": -6.2, "upper_mark_eV": -0.2}, "Pd 4d": {"electrons_per_atom": 9.5, "centre_eV": -3.11, "lower_mark_eV": -4.8, "upper_mark_eV": -1.9}, "Zn 3d": {"electrons_per_atom": 10.0, "centre_eV": -7.45, "lower_mark_eV": -8.0, "upper_mark_eV": -6.9}}, "states_at_the_fermi_level_per_eV_per_atom": 0.51, "mean_states_per_eV_per_atom_in_ranges_from_the_fermi_level": {"−1.5 to 0 eV": 0.48, "−0.3 to 0 eV": 0.5, "0 to 0.3 eV": 0.51, "0 to 1.5 eV": 0.4}, "shares_at_the_fermi_level_percent": {"Y 4d": 49, "Pd 4d": 4, "Zn 3d": 2, "the rest": 46}, "states_at_the_fermi_level_per_eV_per_atom_of_its_element": {"Y 4d": 1.23, "Pd 4d": 0.22, "Zn 3d": 0.011}}, "ground_state": {"method": "r²SCAN", "program": "our DFT code", "energy_above_hull_meV_per_atom": 46, "magnetic_order": "none"}, "notes_on_the_results": {"notes": ["Within 1.5 eV of the Fermi level the density of states, per eV and atom and averaged over about 0.1 eV, is highest (0.52) at −0.40 eV. Within 1.5 eV of the Fermi level it is lowest (0.22) at the upper end of that range.", "The rest of the states lies in shells that aren't named, such as most elements' outer s, or in no orbital, as between the atoms. At the Fermi level it is so large that the named shells are a poor description. Most metals' empty p shells aren't projected on, so their neighbours' counts and shares take in part of that weight."]}, "run_times": {"this_property": ["Our DFT code, r²SCAN single point with density of states (10 atoms, 324 k-points, 1,536-point k-mesh for the density of states): 31 s on 16 vCPUs (AMD EPYC)."]}}